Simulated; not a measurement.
{"formula": "ZrCl", "space_group": "R-3m", "property": "orbital make-up of the electronic states", "method": {"name": "r²SCAN+rVV10, with Löwdin's projections of the states", "program": "our DFT code", "known_error": "In our tests on 61 crystals, our DFT code and VASP agreed within 0.05 eV on a centre and 1 point on a share nine times in ten, but another choice of orbitals often changes a share by 10 to 60% of itself, and typically moves a centre by 0.1 eV, or by 0.3 for an early metal's d and 0.7 for a metal's p."}, "notes": ["Our DFT code projects the states on free atoms' orbitals, made orthogonal by Löwdin's method, and our own script averages over energy, so counts and shares are approximate.", "A shell's centre is the mean energy of the middle 80% of its filled states, over all its element's atoms, and its marks are the means around their 10% and 90% points. Its count includes its share of the bonds, so a formally empty shell has one too.", "Energies are from the Fermi level, and states are counted down to −17 eV. A shell may have gaps between its marks, so its centre is a mean and needn't be a level. Weight in a distant band can pull a mark far out, and the centre too.", "Densities of states are of both spins, and are converged to about 5%, except beside narrow peaks and in dips. Those at the Fermi level are averaged over about 0.1 eV, so beside a steep edge they take in its tail.", "The rest of the states lies in shells that aren't named, such as most elements' outer s, or in no orbital, as between the atoms. Most metals' empty p shells aren't projected on, so their neighbours' counts and shares take in part of that weight."], "values": {"filled_shells": {"Zr 4d": {"electrons_per_atom": 2.8, "centre_eV": -2.39, "lower_mark_eV": -6.4, "upper_mark_eV": -1.1}, "Cl 3p": {"electrons_per_atom": 5.3, "centre_eV": -6.3, "lower_mark_eV": -7.4, "upper_mark_eV": -4.9}}, "states_at_the_fermi_level_per_eV_per_atom": 0.23, "mean_states_per_eV_per_atom_in_ranges_from_the_fermi_level": {"−1.5 to 0 eV": 0.36, "−0.3 to 0 eV": 0.096, "0 to 0.3 eV": 0.48, "0 to 1.5 eV": 0.88}, "shares_at_the_fermi_level_percent": {"Zr 4d": 93, "Cl 3p": 1, "the rest": 6}, "states_at_the_fermi_level_per_eV_per_atom_of_its_element": {"Zr 4d": 0.43, "Cl 3p": 0.006}}, "structure": {"cell": {"a": 3.428, "c": 26.627}, "sites": [["Zr", "6c", 0, 0, 0.1222], ["Cl", "6c", 0, 0, 0.3904]], "relaxed_in": "r²SCAN+rVV10", "starting_structure": "a calculated one from the Materials Project"}, "ground_state": {"method": "r²SCAN+rVV10", "program": "our DFT code", "energy_above_hull_meV_per_atom": 0, "magnetic_order": "none"}, "notes_on_the_results": {"notes": ["Within 1.5 eV of the Fermi level the density of states, per eV and atom and averaged over about 0.1 eV, is highest (1.85) at +0.95 eV. It stays above half of that from +0.68 to +1.18 eV. Within 1.5 eV of the Fermi level it is lowest (0.072) at −0.20 eV."]}, "run_times": {"this_property": ["Our DFT code, r²SCAN+rVV10 single point with density of states (4 atoms, 12×12×12 k-mesh, 22×22×22 k-mesh for the density of states): 13 s on 16 vCPUs (AMD EPYC)."]}}